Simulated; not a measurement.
{"formula": "Li6Mn5Fe(BO3)6", "space_group": "Pm", "property": "magnetic ground state among collinear orders", "method": {"name": "r²SCAN+U (U = 1.7 eV on Mn and 2.5 eV on Fe)", "program": "dft", "known_error": "On oxides and halides with a U in our tests, it told rightly whether a magnet has a net moment or is an antiferromagnet in 158 of 184, missed measured ordered moments by 0.3 μB on average, and gave an order to 10 of 11 that really have none. Its competing phases and elements may have used any of our builds. Put on one zero, their energies agreed within 0.13 meV per atom in nine of ten, but about one magnetic run in fifty ended in another state."}, "notes": ["The moments are spins alone, and a site's is that within a sphere whose radius is about 0.4 of its atom's shortest bond.", "A label such as Mn1 counts that element's sites, in the structure's order.", "In our tests on oxides, the gap in r²SCAN with a U missed measured ones by 0.5 eV on average, and was about as often too wide as too narrow."], "caution": "Some of these results are doubtful; see the notes after them.", "values": {"magnetic_order": "antiferromagnetic", "kind_of_order_is_decided_in_this_method": true, "net_moment_μB_per_formula_unit": 0.0, "site_moments_μB": {"Mn1": [4.14, -4.14], "Mn2": [4.13, -4.13], "Mn3": [4.13, -4.13], "Mn4": [4.12, -4.12], "Mn5": [4.13, -4.13], "Fe": [3.44, -3.44]}, "list_of_orders": [{"order": "the ground state's order (spins opposed in all of the Mn1–Mn4 pairs at 3.14 Å, all of the Fe–Mn3 pairs at 3.15 Å, none of the Fe–Mn5 pairs at 4.35 Å, all at 4.56 Å and all of the Mn1–Mn3 pairs at 4.60 Å)", "energy_meV_per_magnetic_atom": -12.2}, {"order": "spins opposed in all of the Mn1–Mn4 pairs at 3.14 Å, all of the Fe–Mn3 pairs at 3.15 Å, none of the Fe–Mn5 pairs at 4.35 Å, none at 4.56 Å and all of the Mn1–Mn3 pairs at 4.60 Å", "energy_meV_per_magnetic_atom": -12.0}, {"order": "spins opposed in all of the Mn1–Mn4 pairs at 3.14 Å, all of the Fe–Mn3 pairs at 3.15 Å, none of the Fe–Mn5 pairs at 4.35 Å, all at 4.56 Å and none of the Mn1–Mn3 pairs at 4.60 Å", "energy_meV_per_magnetic_atom": -11.9}, {"order": "Fe opposed to Mn (spins opposed in none of the Mn1–Mn4 pairs at 3.14 Å, all of the Fe–Mn3 pairs at 3.15 Å, all of the Fe–Mn5 pairs at 4.35 Å, all at 4.56 Å and none of the Mn1–Mn3 pairs at 4.60 Å)", "energy_meV_per_magnetic_atom": -3.1}, {"order": "parallel spins", "energy_meV_per_magnetic_atom": 0}]}, "structure": {"cell": {"a": 8.134, "b": 6.262, "c": 8.162, "beta": 119.93}, "sites": [["Li", "2c", 0, 0.2516, 0], ["Li", "2c", 0.2663, 0.2533, 0.6853], ["Li", "2c", 0.5827, 0.251, 0.2666], ["Mn", "1a", 0.2953, 0, 0.3551], ["Mn", "1a", 0.6431, 0, 0.9731], ["Mn", "1a", 0.9158, 0, 0.6264], ["Mn", "1b", 0.2953, 0.5, 0.3565], ["Mn", "1b", 0.6438, 0.5, 0.9736], ["Fe", "1b", 0.9016, 0.5, 0.6154], ["B", "1a", 0.2847, 0, 0.9852], ["B", "1b", 0.2784, 0.5, 0.9823], ["B", "2c", 0.6188, 0.251, 0.6511], ["B", "2c", 0.9512, 0.251, 0.3194], ["O", "1a", 0.1668, 0, 0.062], ["O", "1a", 0.2086, 0, 0.7913], ["O", "1a", 0.4795, 0, 0.1028], ["O", "1b", 0.1663, 0.5, 0.0654], ["O", "1b", 0.1966, 0.5, 0.7878], ["O", "1b", 0.4744, 0.5, 0.0964], ["O", "2c", 0.1461, 0.2495, 0.409], ["O", "2c", 0.5077, 0.2507, 0.4567], ["O", "2c", 0.5351, 0.2504, 0.7623], ["O", "2c", 0.8144, 0.2518, 0.7342], ["O", "2c", 0.8455, 0.25, 0.1249], ["O", "2c", 0.861, 0.2523, 0.4246]], "relaxed_in": "r²SCAN+U (U = 1.7 eV on Mn and 2.5 eV on Fe)", "starting_structure": "a calculated one from the Materials Project"}, "ground_state": {"method": "r²SCAN+U", "program": "dft", "energy_above_hull_meV_per_atom": 2}, "notes_on_the_results": {"notes": ["By their coarse meshes of k-points, the list's energies can be several meV off.", "The lowest calculated mixture of competing phases rests on the fitted energy of Fe, with which that metal's compounds are usually off by 0.1 eV for each of its atoms, and seldom by over 0.3. Alloys and other metal-rich compounds of Fe are left out in r²SCAN+U, and one of them might lower the mixture.", "Spins are opposed in all of the Mn1–Mn4 pairs at 3.13 Å and in all of the Mn2–Mn5 pairs at 3.13 Å.", "This is the lowest state found from 47 collinear starts. The list's distances and energies, per Mn or Fe atom, are from rougher runs with fewer k-points, on the structure relaxed from parallel spins. With the two compared states relaxed and with the full k-points, this state lies 12.7 meV per Mn or Fe atom below parallel spins. The list leaves out further states, from −10.8 up.", "The electrons with a U may settle in several states, and this is the lowest that a search found in this cell."]}}